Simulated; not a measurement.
{"formula": "MgCr2S4", "space_group": "Fd-3m", "property": "quasiparticle band gap", "method": {"name": "G₀W₀ from r²SCAN, without phonons or spin–orbit coupling, but for the values that name the coupling", "program": "VASP 6.6.1", "known_error": "In our tests on 16 magnetic insulators of 3d metals, G₀W₀ from r²SCAN missed the measured gap, mostly an optical one, by 0.35 eV on average and by 1.1 at worst, and was usually too narrow."}, "notes": ["Excitations within a partly filled d shell can absorb light far below this gap.", "VASP gives the quasiparticle levels, in the ground state's magnetic order, and our own scripts extrapolate them in k-points and basis and interpolate them between k-points.", "The remaining notes are on the crystal's structure and ground state.", "r²SCAN can choose the wrong magnetic order, or give one to a crystal that really has none."], "caution": "Some of these results are doubtful; see the notes after them.", "values": {"band_gap_eV": 2.54, "gap_type": "direct, or nearly so", "valence_top_at": "X", "conduction_bottom_at": "X", "least_direct_gap_eV": 2.54, "numerical_error_eV": 0.07, "band_gap_with_spin_orbit_eV": 2.54, "band_gap_in_r²SCAN_eV": 1.71, "distance_between_the_two_spins'_valence_tops_eV": 0.56, "distance_between_the_two_spins'_conduction_bottoms_eV": 0.11, "quasiparticle_weight_at_valence_top": 0.7, "quasiparticle_weight_at_conduction_bottom": 0.71}, "structure": {"origin_choice": 2, "cell": {"a": 10.179}, "sites": [["Mg", "8a", 0.125, 0.125, 0.125], ["Cr", "16d", 0.5, 0.5, 0.5], ["S", "32e", 0.2626, 0.2626, 0.2626]], "relaxed_in": "r²SCAN", "starting_structure": "a calculated one from the Materials Project"}, "ground_state": {"method": "r²SCAN", "program": "our DFT code", "energy_above_hull_meV_per_atom": 0, "band_gap_eV": 1.69, "magnetic_order": "ferromagnetic"}, "notes_on_the_results": {"notes": ["Both edges belong to the majority spin.", "Other k-points, in another valley or along a flat band, lie so near an edge in energy that whether the gap is direct is too close to tell.", "The valence top of the majority spin lies 0.56 eV above the other spin's, and the conduction bottom of the majority spin lies 0.11 eV below the other spin's. The two bottoms lie 0.18 eV apart in r²SCAN.", "By their charge within the atoms' spheres, the states at the top are 53% Cr d and 24% S p, and those at the bottom 56% Cr d. Those at the other spin's bottom are 60% Cr d. In these runs r²SCAN's own gap is 1.71 eV, and these two states lie 1.78 eV apart in it. The electrons' permittivity ε∞, in the RPA on r²SCAN's orbitals, is 6.7 on the finest mesh, and 8.5 on the one before. The quasiparticles' weights Z are 0.70 at the top and 0.71 at the bottom.", "Convergence: meshes of 4 and 32 k-points, with the screening and the empty bands cut off at 100 eV, put the two edge states 2.52 eV apart. Extrapolating the mesh changes that by 0.00 eV, and extrapolating the basis by +0.02 eV. These steps are numerical, and only their sum is G₀W₀'s gap. The basis's effect was found on a coarse mesh, with cutoffs of up to 330 eV, and carried to these states by a fit on their orbitals. The gap's numerical error is about ±0.07 eV, mostly from the basis. The error of the conduction bottoms' distance is about ±0.08 eV.", "With spin–orbit coupling and the spins along c, the gap is 2.54 eV and the two spins' conduction bottoms lie 0.11 eV apart. The shifts are those of like states in self-consistent r²SCAN+U, at the edges' k-points and others near them in energy. That run has a U of 4 eV, starts from the collinear filling of the d orbitals, and tries no other."]}, "run_times": {"this_property": ["Our DFT code, r²SCAN single point with band energies (14 atoms, 6×6×6 k-mesh, bands at 2 k-points, spin-polarised): 19 s on 4 vCPUs (Intel Xeon)."]}}